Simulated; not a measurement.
{"formula": "BaCuO2", "space_group": "P6_3/mmc", "property": "relaxed structure and formation energy", "method": {"name": "r²SCAN+U (U = 3 eV on Cu)", "program": "our DFT code", "known_error": "On oxides, oxysalts and halides of mono- and divalent Cu in our tests, each left out of the fit of its elements' energies, it missed measured formation enthalpies by 0.02 eV per atom on average. Its competing phases and elements may have used any of our builds. Put on one zero, their energies agreed within 0.13 meV per atom in nine of ten, but about one magnetic run in fifty ended in another state."}, "notes": ["A learned potential took the relaxation's first steps, and DFT finished it. No distortion of lower symmetry was looked for, except any that an order of spins or orbitals brings, so the crystal may be unstable against one.", "The hull is built from a list of measured and predicted phases of these elements, in the same method. Most of those were relaxed by a learned potential and then loosely by DFT, which in a few left the potential's cell as it was.", "The energies of the metals with a U, and of O₂, F₂ and Cl₂, each have a shift that is fitted to measured formation enthalpies.", "The formation energy is relative to bcc Ba, Cu's fitted energy and O₂'s fitted energy.", "Its gap is called direct or indirect in the zone of the magnetic cell, which is twice as large as the crystal's primitive cell and folds its bands.", "In our tests on ten oxides and oxychlorides of divalent Cu, the gap in r²SCAN with a U missed measured ones by 0.4 eV on average, and was from 1.0 too narrow to 0.4 too wide.", "r²SCAN+U can choose the wrong magnetic order, or give one to a crystal that really has none."], "caution": "Some of these results are doubtful; see the notes after them.", "structure": {"cell": {"a": 4.158, "c": 11.748}, "sites": [["Ba", "2a", 0, 0, 0], ["Cu", "2c", "1/3", "2/3", 0.25], ["O", "4f", "1/3", "2/3", 0.1027]], "relaxed_in": "r²SCAN+U (U = 3 eV on Cu)", "before_relaxation": {"source": "a calculated one from the Alexandria database", "space_group": "P6_3/mmc", "cell": {"a": 4.209, "c": 11.822}, "sites": [["Ba", "2a", 0, 0, 0], ["Cu", "2c", "1/3", "2/3", 0.25], ["O", "4f", "1/3", "2/3", 0.1024]]}}, "values": {"formation_energy_eV_per_atom": -1.701, "energy_above_hull_meV_per_atom": 213, "band_gap_eV": 0.53, "gap_is_direct": true, "least_direct_gap_eV": 0.53, "density_g_per_cm3": 4.4, "volume_Å3_per_atom": 21.99, "magnetic_order": "antiferromagnetic", "kind_of_order_is_decided_in_this_method": false, "net_moment_μB_per_formula_unit": 0.0, "dimensions_of_bonding": 3, "is_polar": false, "nearest_neighbours_Å": {"Cu–O": 1.73, "Ba–O": 2.69}, "neighbours": {"Ba": "6 O at 2.69 Å [BaO₆ octahedron, angles 79 to 101°]", "Cu": "2 O at 1.73 Å (180° apart)", "O": "1 Cu at 1.73 Å and 3 Ba at 2.69 Å"}, "shortest_distances_of_other_pairs_Å": {"Ba–Cu": 3.79}, "lowest_mixture_of_other_formulas": [{"formula": "Ba2CuO3", "space_group": "Immm", "share_of_atoms": 0.5, "formation_energy_eV_per_atom": -2.245, "structure_is_from": "the Materials Project"}, {"formula": "BaCu2O3", "space_group": "Cmmm", "share_of_atoms": 0.5, "formation_energy_eV_per_atom": -1.534, "structure_is_by_analogy": true}], "energy_above_that_mixture_meV_per_atom": 188}, "repeats": [{"of": "relaxation and ground state", "report": ["VASP relaxed BaCuO₂ again in r²SCAN+U, from our DFT code's structure and magnetic order, with VASP's own PAW files. Our DFT code's values are in brackets.", "It has space group P6_3/mmc, with a = 4.145 Å (4.158 Å), c = 11.826 Å (11.748 Å), and no atom shifted by more than 0.020 Å within the cell.", "Formation energy: −1.674 eV per atom (−1.701).", "Volume: 22.00 Å³ per atom (21.99).", "Gap: 0.85 eV (0.53).", "Largest site moment: 0.53 μB (0.44).", "VASP's U acts within its atomic spheres, on other orbitals than our DFT code's, so the codes differ more than they would without a U. In our tests VASP's gaps were 0.1 to 0.4 eV larger with divalent Cu, and up to 0.3 smaller with monovalent. It bound monovalent Cu more weakly against divalent, by 0.3 to 0.5 eV for each Cu atom, where our DFT code matches the measured enthalpies by which its U was chosen. VASP's fitted energies for Cu and O were matched to our DFT code's results, so the formation energies agree partly by construction.", "The repeat ended in the magnetic order that it was started in.", "VASP can't search for the lowest filling of the d orbitals, so it was started from the one that our DFT code found, and kept that. Started from free atoms instead, it finds another filling, with no gap, 47 meV per atom higher."], "run_times": {"this_calculation": ["The learned potential PET-OMat, finite-difference Hessian to precondition DFT's relaxation (16 atoms): 25 s on 4 vCPUs (Intel Xeon)."]}}], "notes_on_the_results": {"notes": ["Through its 6 O, Ba shares edges with 6 Ba. That count leaves out Cu.", "The crystal lies 213 meV per atom above another structure of this formula, one from the Materials Project in space group Cmcm. That structure has a formation energy of −1.914 eV per atom and 16.5 Å³ per atom, and is listed with 8 atoms in its primitive cell. On its own mesh of k-points, that structure's gap is 1.6 eV in r²SCAN+U (a full calculation may find another magnetic order, and a gap that differs by about 1 eV).", "The magnetic order is undecided, since the lowest states are too close to rank with confidence.", "The gap depends on the order: in r²SCAN+U and on the same k-points, another state, with a net moment of 1.0 μB per formula unit, has a gap that is 0.07 eV narrower.", "Occupations of the d shells' natural orbitals, out of 1 for each spin, with U = 3 eV on Cu: Cu, majority 1.00 × 2, 0.99 × 2, 0.90 and minority 1.00 × 2, 0.99, 0.90, 0.61.", "The electrons with a U may settle in several states, and this is the lowest that a search found in this cell. The orbitals with a U have less symmetry than the starting structure, and the atoms were free to follow."]}, "run_times": {"relaxation_and_ground_state": ["The learned potential PET-MAD, first guess at the structure, which DFT may not use (8 atoms): 11 s on 4 vCPUs (Intel Xeon).", "Our DFT code, r²SCAN+U single point, 2 runs (8 atoms, 72 k-points, spin-polarised): 17 to 23 s each on 4 vCPUs (AMD EPYC).", "Our DFT code, r²SCAN+U search for the lowest filling of the orbitals, 2 runs (spin-polarised, light settings): 34 s (16 atoms, 8 k-points) and 4.5 min (8 atoms, 32 k-points) on 4 vCPUs (AMD EPYC).", "Our DFT code, r²SCAN+U single point, 9 runs: from 11 s (8 atoms, 147 k-points, light settings) to 39 s (16 atoms, 16 k-points, spin-polarised, light settings) on 4 vCPUs (AMD EPYC), summing to 3.4 min.", "Our DFT code, r²SCAN+U single point, 6 runs (spin-polarised, light settings): from 11 s (16 atoms, 60 k-points) to 25 s (32 atoms, 32 k-points) on 16 vCPUs (AMD EPYC), summing to 1.7 min.", "Our DFT code, r²SCAN+U relaxation (8 atoms, 147 k-points, spin-polarised, 6 steps): 46 s on 4 vCPUs (AMD EPYC).", "Our DFT code, r²SCAN+U relaxation, 3 runs (spin-polarised): from 21 s (8 atoms, 147 k-points, 4 steps) to 52 s (16 atoms, 144 k-points, 2 steps) on 16 vCPUs (AMD EPYC), summing to 96 s.", "Our DFT code, r²SCAN+U single point with band energies, 3 runs (16 atoms, 144 k-points, spin-polarised): from 25 s (bands at 26 k-points) to 72 s (bands at 129 k-points) on 16 vCPUs (AMD EPYC), summing to 2.1 min.", "Together these used 2.1 vCPU-hours."]}}